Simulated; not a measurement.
{"formula": "CsReO2Cl4", "space_group": "P2_1/c", "property": "band gap under pressure", "method": {"name": "r²SCAN, from cells of slightly less and more volume with the shape and atoms relaxed, at 0 K", "program": "dft", "known_error": "In our tests of r²SCAN on nine mostly stiff crystals without moments, the gap's dE/d ln V was on average 1.0 eV from the measured one and its dE/dP 7 meV per GPa, though a soft crystal's error per GPa can be many times that."}, "notes": ["The slopes leave out spin–orbit coupling, which can change them.", "The remaining notes are on the crystal's structure and ground state.", "The gap of a halide in r²SCAN is typically 25 to 35% too narrow, by our tests."], "caution": "Some of these results are doubtful; see the notes after them.", "values": {"gap_slope_with_pressure_meV_per_GPa": -53.8, "gap_slope_with_log_volume_eV": 0.46, "least_direct_gap_slope_with_log_volume_eV": 0.32, "hydrostatic_bulk_modulus_GPa": 8.5}, "structure": {"cell": {"a": 6.742, "b": 10.519, "c": 11.924, "beta": 90.5}, "sites": [["Cs", "4e", 0.1854, 0.1132, 0.1501], ["Re", "4e", 0.3169, 0.6898, 0.053], ["O", "4e", 0.2749, 0.5704, 0.145], ["O", "4e", 0.4659, 0.1497, 0.5079], ["Cl", "4e", 0.0013, 0.7108, 0.6184], ["Cl", "4e", 0.1201, 0.6049, 0.9122], ["Cl", "4e", 0.3153, 0.6145, 0.4347], ["Cl", "4e", 0.4676, 0.6802, 0.6864]], "relaxed_in": "r²SCAN", "starting_structure": "a measured one from the Crystallography Open Database"}, "ground_state": {"method": "r²SCAN", "program": "dft", "energy_above_hull_meV_per_atom": 0, "band_gap_eV": 1.77, "band_gap_with_spin_orbit_eV": 1.68, "magnetic_order": "none"}, "notes_on_the_results": {"notes": ["With 2% less and more volume (steps of 0.02 in ln V), and the shape and atoms relaxed, the pressure changes by +0.19 and −0.15 GPa, which is a bulk modulus of 8.5 GPa. Each 1% of volume changes a by 0.28%, b by 0.40% and c by 0.32%, and the angles too.", "The r²SCAN gap changes by −11 meV when squeezed and by +7 meV when stretched, so dE/d ln V is 0.46 eV and dE/dP is −53.8 meV per GPa.", "The least direct gap changes by −6 meV when squeezed and by +6 meV when stretched, so its dE/d ln V is 0.32 eV and its dE/dP is −38.0 meV per GPa.", "A slope of under 1 eV in the volume is within the method's error, so even its sign is unsure.", "The remaining notes are on the crystal's structure and ground state.", "Its volume ends 6% larger than in the measured structure from which it began, which is beyond the usual error."]}, "run_times": {"this_property": ["r²SCAN relaxation in a fixed cell, 9 runs (32 atoms, 54 k-points): from 33 s (3 steps) to 75 s (7 steps) on 16 vCPUs (AMD EPYC), summing to 7.7 min.", "r²SCAN single point with band energies, 3 runs (32 atoms, 12 k-points): from 13 s (bands at 22 k-points) to 18 s (bands at 21 k-points) on 16 vCPUs (AMD EPYC), summing to 49 s.", "Together these used 2.3 vCPU-hours."]}}